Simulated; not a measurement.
{"formula": "K4BiPu3Se8", "space_group": "R-3m", "property": "orbital make-up of the electronic states", "method": {"name": "r²SCAN+rVV10, with Löwdin's projections of the states", "program": "our DFT code", "known_error": "In our tests on 61 crystals, our DFT code and VASP agreed within 0.05 eV on a centre and 1 point on a share nine times in ten, but another choice of orbitals often changes a share by 10 to 60% of itself, and typically moves a centre by 0.1 eV, or by 0.3 for an early metal's d and 0.7 for a metal's p."}, "notes": ["Our DFT code projects the states on free atoms' orbitals, made orthogonal by Löwdin's method, and our own script averages over energy, so counts and shares are approximate.", "A shell's centre is the mean energy of the middle 80% of its filled states, over all its element's atoms, and its marks are the means around their 10% and 90% points. Its count includes its share of the bonds, so a formally empty shell has one too.", "Energies are from the valence-band top, and states are counted down to −12 eV, or −17 for K 3p, Bi 6s, Bi 6p, Pu 6d and Se 4p. A shell may have gaps between its marks, so its centre is a mean and needn't be a level. Weight in a distant band can pull a mark far out, and the centre too.", "In reality the 5f states of Pu are much changed by spin–orbit coupling and by correlation, which are left out, so their figures are only a rough guide.", "The shares of the highest filled and the lowest empty state are means over any states that are degenerate with them. Those within 0.3 eV can differ, since a flatter band nearby can outweigh that state.", "The rest of the states lies in shells that aren't named, such as most elements' outer s, or in no orbital, as between the atoms. Most metals' empty p shells aren't projected on, so their neighbours' counts and shares take in part of that weight.", "The d shell of Pu is wide enough to take in part of the neighbours' states, so its weight in the filled states can be too high.", "These states are calculated without spin–orbit coupling, which would split Bi 6p and Se 4p.", "The remaining notes are on the crystal's structure and ground state.", "A partly filled 5f shell has several states in r²SCAN, and a calculation can end in one that is up to 0.1 eV per atom above the lowest, with another gap and another ranking of the magnetic orders.", "r²SCAN puts the filled 5f levels of plutonium too high and the empty ones too low, so the real gap may be much wider than r²SCAN's.", "With spin–orbit coupling a gap in r²SCAN+rVV10 is usually too narrow, so it needn't be nearer the real one than the gap without.", "r²SCAN+rVV10 can choose the wrong magnetic order, or give one to a crystal that really has none."], "caution": "The crystal's structure or ground state is in some doubt; see the notes after the results.", "structure": {"cell": {"a": 8.581, "c": 22.576}, "sites": [["K", "3a", 0, 0, 0], ["K", "9e", 0.5, 0, 0], ["Bi", "3b", 0, 0, 0.5], ["Pu", "9d", 0.5, 0, 0.5], ["Se", "6c", 0, 0, 0.2368], ["Se", "18h", 0.1655, 0.8345, 0.0961]], "relaxed_in": "r²SCAN+rVV10", "starting_structure": "a calculated one from the Alexandria database"}, "values": {"filled_shells": {"K 3p": {"electrons_per_atom": 6.0, "centre_eV": -14.01, "lower_mark_eV": -14.2, "upper_mark_eV": -13.8}, "Bi 6s": {"electrons_per_atom": 2.0, "centre_eV": -10.47, "lower_mark_eV": -13.4, "upper_mark_eV": -3.5}, "Bi 6p": {"electrons_per_atom": 2.2, "centre_eV": null, "lower_mark_eV": null, "upper_mark_eV": -3.0}, "Pu 6d": {"electrons_per_atom": 2.0, "centre_eV": null, "lower_mark_eV": null, "upper_mark_eV": -1.8}, "Pu 5f": {"electrons_per_atom": 5.3, "centre_eV": -0.59, "lower_mark_eV": -1.9, "upper_mark_eV": 0.0}, "Se 4p": {"electrons_per_atom": 4.7, "centre_eV": -2.37, "lower_mark_eV": -3.7, "upper_mark_eV": -1.5}}, "shares_within_0.3_eV_of_the_valence_band_top_percent": {"Pu 5f": 92, "Se 4p": 6, "Pu 6d": 1, "the rest": 1}, "shares_within_0.3_eV_of_the_conduction_band_bottom_percent": {"Pu 5f": 87, "Se 4p": 8, "Pu 6d": 3, "the rest": 2}, "shares_of_the_highest_filled_state_percent": {"Pu 5f": 99, "Se 4p": 1}, "shares_of_the_lowest_empty_state_percent": {"Pu 5f": 90, "Pu 6d": 5, "Se 4p": 4, "the rest": 2}, "other_spins_edge_below_the_valence_band_top_eV": 1.14, "other_spins_edge_above_the_conduction_band_bottom_eV": 0.67, "top_and_bottom_have_opposite_spins": false}, "ground_state": {"method": "r²SCAN+rVV10", "program": "our DFT code", "energy_above_hull_meV_per_atom": 0, "magnetic_order": "ferromagnetic", "kind_of_order_is_decided_in_this_method": false}, "notes_on_the_results": {"notes": ["Part of Bi 6p lies far down, among the s bands, which pull its lower mark down to −9.9 eV, and can pull its centre too, which comes out at −4.20 eV, so neither is given as a value.", "Part of Pu 6d lies far down, among the s bands, which pull its lower mark down to −12.6 eV, and can pull its centre too, which comes out at −4.40 eV, so neither is given as a value.", "The highest energy at which K 3p holds most of the states is −13.87 eV, and the next band begins 0.20 eV above that.", "The remaining notes are on the crystal's structure and ground state.", "The ground state's moments on plutonium are the spins alone, without the orbital moments that spin–orbit coupling brings. The real moments on plutonium, and their order, may be quite different, or they may vanish.", "The magnetic order is undecided, since the lowest states are too close to rank with confidence."]}, "run_times": {"this_property": ["Our DFT code, r²SCAN+rVV10 single point with density of states (16 atoms, 4×4×4 k-mesh, 8×8×8 k-mesh for the density of states, spin-polarised): 2.7 min on 16 vCPUs (Intel Xeon)."]}}